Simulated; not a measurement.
{"formula": "As", "space_group": "R-3m", "property": "the elastic constants, and the bulk, shear and Young's moduli", "method": {"name": "small strains, starting from the crystal as relaxed in LAK", "program": "VASP 6.6.1", "run_in": "LAK", "as_run": ["VASP strained the relaxed crystal, in LAK."], "by_quantity": ["bulk modulus: LAK, Hill's mean"], "in_general": "The cell is strained slightly along each independent direction, its atoms are relaxed, and the elastic constants are read from the stresses, in the ground state's own method and magnetic order. The moduli are Hill's means for a dense polycrystal at 0 K. They say how a perfect crystal gives at first, and nothing of when it yields or breaks. Our DFT code, VASP or ABINIT gives the forces and stresses, and our own scripts fit the constants to them. Outside our DFT code they also relax the atoms, and they correct VASP's stress for its cutoff."}, "notes": ["VASP strained the relaxed crystal, in LAK."], "caution": "Some of these results are doubtful; see the notes after them.", "values": {"bulk_modulus_in_GPa": 22, "shear_modulus_in_GPa": 12, "Young's_modulus_in_GPa": 31}, "structure": {"cell": {"a": 3.648, "c": 15.305}, "sites": [["As", "6c", 0, 0, 0.2112]], "relaxed_in": "LAK", "starting_structure": "a measured one from the Crystallography Open Database"}, "notes_on_the_results": {"notes": ["Elastic constants in GPa (atoms relaxed under strains of about 1%, x along a and y in the plane of a and b): C₁₁ = 104, C₁₂ = 19.9, C₁₃ = 9.8, C₃₃ = 11.6, C₄₄ = 1.5, C₁₄ = −1.0.", "A polycrystal, by Hill's mean: bulk modulus 22.3 GPa, shear modulus 12.1 GPa, Young's modulus 30.8 GPa, Poisson's ratio 0.27. The crystal is so anisotropic that the mean is only a rough guide, since Reuss's and Voigt's bounds put the bulk modulus between 11.5 and 33.1 GPa and the shear modulus between 3.3 and 21.0 GPa."]}, "run_times": {"this_calculation": ["The learned potential PET-OMat, finite-difference Hessian to precondition DFT's relaxation, 4 runs (2 atoms): 7 to 10 s each on 4 vCPUs (Intel Xeon), summing to 34 s.", "VASP, LAK relaxation in a fixed cell for the elastic constants, 4 runs (2 atoms, 1,323 k-points): from 64 s (2 steps) to 2.2 min (3 steps) on 16 vCPUs, summing to 6.8 min.", "Together these used 1.8 vCPU-hours."]}}